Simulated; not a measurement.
{"formula": "Eu2UF8", "space_group": "I4/mmm", "property": "electric field gradients and quadrupole couplings", "method": {"name": "r²SCAN+U (U = 1 eV on uranium)", "program": "dft", "known_error": "In our tests on 74 crystals, none a known magnet or with a U, 83 quadrupole couplings lay typically 10% from the measured ones, but small ones can be far off, and in four salts with nearly degenerate d orbitals Fe's Mössbauer splittings were mostly 1.6 to 3 times too large."}, "notes": ["The gradients are for atoms at rest. Vzz is the tensor's principal value of largest size. A coupling is the size of eQVzz/h, for the isotope's tabulated quadrupole moment Q (Stone, IAEA, INDC(NDS)-0833, 2021).", "Spin–orbit coupling is left out, which can move the gradients at and beside Eu and U. In our tests it moved some heavy elements' by next to nothing, and Bi's in Bi₂Se₃ by over half.", "We haven't compared a gradient at Eu with measurement, so the known error doesn't cover it.", "The gradients are those of the magnetic state, whose order, uneven filling of the orbitals or slight distortion can give a site a gradient or an asymmetry that the structure's symmetry forbids. Where it makes a site's atoms differ, the largest is given. An NQR line leaves out the hyperfine field of that order, which would split it.", "The remaining notes are on the crystal's structure and ground state.", "r²SCAN puts Eu's filled 4f levels too high, which narrows the gap of a compound of divalent Eu or closes it, and its volume can be 5% too small.", "The ground state's moments on uranium are the spins alone, without the orbital moments that spin–orbit coupling brings. The real moments on uranium, and their order, may be quite different, or they may vanish.", "r²SCAN+U can choose the wrong magnetic order, or give one to a crystal that really has none."], "caution": "Some of these results are doubtful; see the notes after them.", "structure": {"cell": {"a": 5.761, "c": 11.27}, "sites": [["Eu", "4d", 0, 0.5, 0.25], ["U", "2a", 0, 0, 0], ["F", "16m", 0.2306, 0.2306, 0.1295]], "relaxed_in": "r²SCAN+U (U = 1 eV on uranium)", "starting_structure": "a calculated one, made by putting other elements into a structure from the Materials Project or the Crystallography Open Database and relaxing it with the learned potential PET-OMat"}, "values": {"sites": {"Eu": {"Vzz_1e21_V_per_m2": 4.43, "asymmetry": 0.0, "Vzz_axis": "along c", "isotope": "151Eu", "quadrupole_coupling_size_MHz": 96.8, "highest_NQR_line_MHz": 29.0}, "U": {"Vzz_1e21_V_per_m2": null}, "F": {"Vzz_1e21_V_per_m2": -2.73, "asymmetry": 0.45}}}, "ground_state": {"method": "r²SCAN+U", "program": "dft", "energy_above_hull_meV_per_atom": 71, "magnetic_order": "ferromagnetic", "kind_of_order_is_decided_in_this_method": false}, "notes_on_the_results": {"notes": ["In 10²¹ V/m², Vzz comes out as −21.1 (asymmetry 0.00) at U. That isn't given as a value, since the f shell may be partly filled, and this calculation can't be relied on for which of its orbitals are filled.", "At F, a coarser mesh of k-points may change the gradient by up to a quarter, or by 0.04 × 10²¹ V/m² where it is small.", "The remaining notes are on the crystal's structure and ground state.", "The magnetic order is undecided, since the lowest states are too close to rank with confidence.", "The electrons with a U may settle in several states, and this is the lowest that a search found in this cell.", "The ground state's Fermi level lies less than 0.1 eV below a gap of about 1.9 eV, with 1 hole between them for every 11 atoms.", "The crystal comes out as a metal with its U, which suits insulators: a U favours moments, and an order of charges or orbitals that would open a gap can be missed."]}, "run_times": {"this_property": ["r²SCAN+U single point with electric field gradients, 2 runs (11 atoms, spin-polarised): 51 s (432 k-points) and 86 s (1,024 k-points) on 16 vCPUs (Intel Xeon)."]}}